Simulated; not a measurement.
{"formula": "La6Ru2PtCl3", "space_group": "C2/m", "property": "relaxed structure and formation energy", "method": {"name": "r²SCAN+rVV10", "program": "dft"}, "notes": ["A learned potential took the relaxation's first steps, and DFT finished it. No distortion of lower symmetry was looked for, except any that an order of spins or orbitals brings, so the crystal may be unstable against one.", "The values with spin–orbit coupling rest on a further run, with no atom moved. All the others leave it out.", "The hull is built from a list of measured and predicted phases of these elements, in the same method. Most of those were relaxed by a learned potential and then loosely by DFT, which in a few left the potential's cell as it was.", "In our tests the cohesive energies of 22 transition metals missed by 0.4 eV per atom on average, and a compound carries its elements' errors in proportion.", "The states at the Fermi level are averaged over about 0.1 eV.", "A label such as La1 counts that element's sites, in the structure's order.", "The formation energy is relative to double hcp La, hcp Ru, fcc Pt and Cl₂ molecules.", "Our list of phases has no other structure of this formula, so none was compared."], "values": {"formation_energy_eV_per_atom": -1.363, "energy_above_hull_meV_per_atom": 0, "cohesive_energy_eV_per_atom": 5.43, "band_gap_eV": 0.0, "states_at_fermi_level_per_eV_per_atom": 0.35, "unenhanced_sommerfeld_coefficient_mJ_per_K2_per_mol_of_atoms": 0.83, "density_g_per_cm3": 6.66, "volume_Å3_per_atom": 27.78, "magnetic_order": "none", "formation_energy_with_spin_orbit_eV_per_atom": -1.355, "band_gap_with_spin_orbit_eV": 0.0, "states_at_fermi_level_with_spin_orbit_per_eV_per_atom": 0.37, "dimensions_of_bonding": 3, "is_polar": false, "nearest_neighbours_Å": {"La–Ru": 2.81, "La–Pt": 2.92, "La–Cl": 3.16}, "neighbours": {"La1": "2 Ru at 2.81 Å, 1 Pt at 2.93 Å and 3 Cl (1 at 3.18 and 2 at 3.30 Å)", "La2": "2 Ru at 2.82 Å, 1 Pt at 2.92 Å and 3 Cl (1 at 3.16 and 2 at 3.28 Å)", "Ru": "6 La (2 at 2.81 and 4 at 2.82 Å) [octahedron]", "Pt": "6 La (4 at 2.92 and 2 at 2.93 Å) [octahedron, angles 86 to 94°]", "Cl1": "6 La (2 at 3.18 and 4 at 3.28 Å) [ClLa₆ octahedron, angles 78 to 102°]", "Cl2": "6 La (2 at 3.16, 2 at 3.28 and 2 at 3.30 Å) [ClLa₆ octahedron, angles 78 to 104°]"}, "shortest_distances_of_other_pairs_Å": {"La–La": 3.84}, "lowest_mixture_of_other_formulas": [{"formula": "La8Ru3PtCl4", "space_group": "R-3m", "share_of_atoms": 0.667, "formation_energy_eV_per_atom": -1.311, "structure_is_from": "Alexandria"}, {"formula": "La4RuPtCl2", "space_group": "P2/m", "share_of_atoms": 0.333, "formation_energy_eV_per_atom": -1.436, "structure_is_from": "Alexandria"}], "energy_above_that_mixture_meV_per_atom": -10}, "structure": {"cell": {"a": 7.135, "b": 12.363, "c": 7.924, "beta": 107.48}, "sites": [["La", "4i", 0.2762, 0, 0.7914], ["La", "8j", 0.2419, 0.1727, 0.2079], ["Ru", "4g", 0, 0.3337, 0], ["Pt", "2a", 0, 0, 0], ["Cl", "2d", 0, 0.5, 0.5], ["Cl", "4h", 0, 0.1694, 0.5]], "relaxed_in": "r²SCAN+rVV10", "before_relaxation": {"source": "a calculated one from the Alexandria database", "space_group": "C2/m", "cell": {"a": 7.209, "b": 12.491, "c": 8.043, "beta": 107.3}, "sites": [["La", "4i", 0.2778, 0, 0.795], ["La", "8j", 0.2409, 0.1727, 0.205], ["Ru", "4g", 0, 0.3337, 0], ["Pt", "2a", 0, 0, 0], ["Cl", "2d", 0, 0.5, 0.5], ["Cl", "4h", 0, 0.1715, 0.5]]}}, "notes_on_the_results": {"notes": ["Through its 3 Cl, each La shares edges with 3 La, and corners with 9 La (La–Cl–La 78 to 180°). That count leaves out Ru and Pt.", "The relaxed crystal is itself among the listed phases, one from Alexandria.", "No lower state came from starting with parallel spins."], "on_the_method": {"known_error": "On compounds with a large volume per atom in our tests, it missed measured formation enthalpies by 0.06 eV per atom and volumes by 1.7% on average. Its competing phases and elements may have used any of our builds. Put on one zero, their energies agreed within 0.13 meV per atom in nine of ten, but about one magnetic run in fifty ended in another state."}}, "run_times": {"relaxation_and_ground_state": ["The learned potential PET-MAD, first guess at the structure, which DFT may not use (12 atoms): 18 s on 4 vCPUs (AMD EPYC).", "r²SCAN+rVV10 single point (12 atoms, 30 k-points, spin-polarised): 36 s on 4 vCPUs (Intel Xeon).", "r²SCAN+rVV10 single point, 4 runs (12 atoms): from 7 s (100 k-points, spin-polarised, light settings) to 26 s (294 k-points) on 16 vCPUs, summing to 63 s.", "r²SCAN+rVV10 relaxation (12 atoms, 120 k-points, 5 steps): 25 s on 16 vCPUs (Intel Xeon).", "r²SCAN+rVV10 single point with band energies (12 atoms, 180 k-points, bands at 215 k-points): 21 s on 16 vCPUs (Intel Xeon).", "r²SCAN+rVV10 single point with density of states (12 atoms, 4×4×4 k-mesh, 8×8×8 k-mesh for the density of states): 14 s on 16 vCPUs (Intel Xeon).", "r²SCAN+rVV10+SOC single point with density of states (12 atoms, 4×4×4 k-mesh, 8×8×8 k-mesh for the density of states): 39 s on 16 vCPUs (AMD EPYC).", "Together these used 47 vCPU-minutes."]}}